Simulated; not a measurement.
{"formula": "LaAu2Al5", "space_group": "Immm", "property": "plasma frequency and Fermi velocity", "method": {"name": "r²SCAN", "program": "The DFT code and BoltzTraP2 26.3.1", "known_error": "In our tests on 28 metals, its plasma frequencies missed the measured ones by 13% in the median and were mostly too high, most of all in the magnets Fe and FeSn, at 1.7 and 2.6 times the measured."}, "notes": ["BoltzTraP2 interpolated the bands from 560 irreducible k-points. The sums over the Fermi surface are at 300 K, without spin–orbit coupling. The plasma frequency is Drude's, unscreened. All electrons are taken to have one mean free path λ, which isn't calculated. Correlations that make electrons heavier are left out."], "structure": {"cell": {"a": 4.19, "b": 7.347, "c": 10.02}, "sites": [["La", "2a", 0, 0, 0], ["Au", "4j", 0.5, 0, 0.2505], ["Al", "2d", 0.5, 0, 0.5], ["Al", "8l", 0, 0.186, 0.3578]], "relaxed_in": "r²SCAN", "starting_structure": "a calculated one from the Alexandria database"}, "values": {"plasma_frequency_eV": 4.09, "rms_fermi_velocity_1e5_m_per_s": 6.16, "resistivity_times_mean_free_path_1e-16_ohm_m2": 19.5, "lowest_plasma_frequency_eV": 3.67, "highest_plasma_frequency_eV": 4.76, "resistivity_times_mean_free_path_along_best_axis_1e-16_ohm_m2": 15.1, "resistivity_times_mean_free_path_along_worst_axis_1e-16_ohm_m2": 22.9}, "ground_state": {"method": "r²SCAN", "program": "dft", "energy_above_hull_meV_per_atom": 68, "magnetic_order": "none"}, "notes_on_the_results": {"notes": ["The plasma frequency is 4.76 eV along a, 3.75 along c and 3.67 along b, with a root mean square of 4.09. On their own k-mesh, these sums have 0.33 states per eV and atom at the Fermi level.", "The resistivity times λ is 15.1 × 10⁻¹⁶ Ω m² along a, 22.8 along c and 22.9 along b, with a harmonic mean of 19.5."]}, "run_times": {"this_property": ["r²SCAN single point with band energies (8 atoms, 288 k-points, bands at 98 k-points): 16 s on 4 vCPUs (AMD EPYC).", "r²SCAN single point with band energies, 4 runs (8 atoms, 288 k-points): from 7 s (bands at 244 k-points) to 13 s (bands at 560 k-points) on 16 vCPUs (AMD EPYC), summing to 40 s.", "BoltzTraP2, band interpolation and Boltzmann transport, 3 runs (8 atoms, 5 bands): from 7 s (98 irreducible k-points) to 9 s (560 irreducible k-points) on 4 vCPUs (Intel Xeon), summing to 23 s.", "Together these used 13 vCPU-minutes."]}}